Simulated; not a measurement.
{"formula": "RhIrPt2", "space_group": "P4/nmm", "property": "Mössbauer parameters", "of": {"nucleus": "193Ir"}, "method": {"name": "r²SCAN", "program": "dft", "known_error": "These runs use's own PAW data, which differ from the ground state's."}, "notes": ["Spin–orbit coupling is left out, which can move the gradients at and beside Ir and Pt. In our tests it moved some heavy elements' by next to nothing, and Bi's in Bi₂Se₃ by over half."], "caution": "Some of these results are doubtful; see the notes after them.", "structure": {"origin_choice": 2, "cell": {"a": 3.871, "c": 7.806}, "sites": [["Rh", "2c", 0.25, 0.25, 0.2387], ["Ir", "2a", 0.75, 0.25, 0], ["Pt", "2b", 0.75, 0.25, 0.5], ["Pt", "2c", 0.25, 0.25, 0.7578]], "relaxed_in": "r²SCAN", "starting_structure": "a calculated one from the Alexandria database"}, "values": {"sites": {"Ir": {"isomer_shift_mm_per_s": 0.09, "quadrupole_splitting_mm_per_s": -0.07}}}, "ground_state": {"method": "r²SCAN", "program": "dft", "energy_above_hull_meV_per_atom": 11, "magnetic_order": "none"}, "notes_on_the_results": {"notes": ["The parameters are for atoms at rest. Velocities are for the γ ray of 73 keV. The splitting has the sign of eQVzz, for the ground level's tabulated quadrupole moment Q of +751 mb (Stone, IAEA, INDC(NDS)-0833, 2021).", "At Ir, a coarser mesh of k-points changes the quadrupole splitting by 0.03 mm/s.", "So its gradient, in 10²¹ V/m², isn't given as a value: Vzz = −0.45 along c and η = 0.", "By Löwdin's projections in the DFT code, Ir's d orbitals hold 7.83 electrons, and dxy + dx²−y² − (dxz + dyz)/2 − dz² is −0.02, with z along the axis of Vzz. These counts move charge from anions to cations, so they compare only between sites with like neighbours, and to about 0.03 electron. A positive imbalance makes Vzz more positive, but uneven p orbitals, which aren't counted, often outweigh it.", "The isomer shift is against Ir metal, from the density at the nucleus by a straight line that is fitted to the measured shifts of 7 sites. So few sites make the known error itself unsure, and five of them are complex ions, which we calculated in salts of our own choice."]}, "run_times": {"this_property": ["r²SCAN single point with electric field gradients (8 atoms, 3,388 k-points): 54 s on 4 vCPUs (Intel Xeon).", "r²SCAN single point with electric field gradients on a coarser k-mesh as a check (8 atoms, 1,568 k-points): 60 s on 4 vCPUs (Intel Xeon).", "r²SCAN single point (8 atoms, 810 k-points): 30 s on 4 vCPUs (Intel Xeon).", "Together these used 9.6 vCPU-minutes."]}}